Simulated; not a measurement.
{"formula": "Mg8Pd2Au", "space_group": "C2/m", "property": "orbital make-up of the electronic states", "method": {"name": "r²SCAN, with Löwdin's projections of the states", "program": "our DFT code", "known_error": "In our tests on 61 crystals, our DFT code and VASP agreed within 0.05 eV on a centre and 1 point on a share nine times in ten, but another choice of orbitals often changes a share by 10 to 60% of itself, and typically moves a centre by 0.1 eV, or by 0.3 for an early metal's d and 0.7 for a metal's p."}, "notes": ["Our DFT code projects the states on free atoms' orbitals, made orthogonal by Löwdin's method, and our own script averages over energy, so counts and shares are approximate.", "A shell's centre is the mean energy of the middle 80% of its filled states, over all its element's atoms, and its marks are the means around their 10% and 90% points. Its count includes its share of the bonds, so a formally empty shell has one too.", "Energies are from the Fermi level, and states are counted down to −12 eV. A shell may have gaps between its marks, so its centre is a mean and needn't be a level. Weight in a distant band can pull a mark far out, and the centre too.", "Densities of states are of both spins, and are converged to about 5%, except beside narrow peaks and in dips. Those at the Fermi level are averaged over about 0.1 eV, so beside a steep edge they take in its tail.", "These states are calculated without spin–orbit coupling, which would split Au 5d."], "caution": "Some of these results are doubtful; see the notes after them.", "structure": {"cell": {"a": 15.266, "b": 4.533, "c": 6.488, "beta": 111.31}, "sites": [["Mg", "4i", 0.1062, 0, 0.4478], ["Mg", "4i", 0.1687, 0, 0.9371], ["Mg", "4i", 0.3118, 0, 0.7304], ["Mg", "4i", 0.4754, 0, 0.2352], ["Pd", "4i", 0.316, 0, 0.3218], ["Au", "2a", 0, 0, 0]], "relaxed_in": "r²SCAN", "starting_structure": "a calculated one from the Alexandria database"}, "values": {"filled_shells": {"Pd 4d": {"electrons_per_atom": 9.7, "centre_eV": -3.31, "lower_mark_eV": -3.9, "upper_mark_eV": -2.6}, "Au 5d": {"electrons_per_atom": 9.8, "centre_eV": -5.22, "lower_mark_eV": -5.6, "upper_mark_eV": -4.5}}, "states_at_the_fermi_level_per_eV_per_atom": 0.35, "mean_states_per_eV_per_atom_in_ranges_from_the_fermi_level": {"−1.5 to 0 eV": 0.34, "−0.3 to 0 eV": 0.34, "0 to 0.3 eV": 0.32, "0 to 1.5 eV": 0.31}, "shares_at_the_fermi_level_percent": {"Pd 4d": 5, "Au 5d": 1, "the rest": 94}, "states_at_the_fermi_level_per_eV_per_atom_of_its_element": {"Pd 4d": 0.099, "Au 5d": 0.045}}, "ground_state": {"method": "r²SCAN", "program": "our DFT code", "energy_above_hull_meV_per_atom": 28, "magnetic_order": "none"}, "notes_on_the_results": {"notes": ["Within 1.5 eV of the Fermi level the density of states, per eV and atom and averaged over about 0.1 eV, is highest (0.37) at −0.75 eV. Within 1.5 eV of the Fermi level it is lowest (0.29) at −1.40 eV.", "The rest of the states lies in shells that aren't named, such as most elements' outer s, or in no orbital, as between the atoms. At the Fermi level it is so large that the named shells are a poor description. Most metals' empty p shells aren't projected on, so their neighbours' counts and shares take in part of that weight."]}, "run_times": {"this_property": ["Our DFT code, r²SCAN single point with density of states (11 atoms, 384 k-points, 2,475-point k-mesh for the density of states): 47 s on 16 vCPUs (AMD EPYC)."]}}